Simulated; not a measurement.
{"formula": "ZrCu4Zn8", "space_group": "I4/mmm", "property": "orbital make-up of the electronic states", "method": {"name": "r²SCAN, with Löwdin's projections of the states", "program": "our DFT code", "known_error": "In our tests on 61 crystals, our DFT code and VASP agreed within 0.05 eV on a centre and 1 point on a share nine times in ten, but another choice of orbitals often changes a share by 10 to 60% of itself, and typically moves a centre by 0.1 eV, or by 0.3 for an early metal's d and 0.7 for a metal's p."}, "notes": ["Our DFT code projects the states on free atoms' orbitals, made orthogonal by Löwdin's method, and our own script averages over energy, so counts and shares are approximate.", "A shell's centre is the mean energy of the middle 80% of its filled states, over all its element's atoms, and its marks are the means around their 10% and 90% points. Its count includes its share of the bonds, so a formally empty shell has one too.", "In our tests against measurement (in arXiv:1505.05245 and arXiv:2007.11150), r²SCAN put the d states of Zn and Cd 1.6 to 3.2 eV too high.", "Energies are from the Fermi level, and states are counted down to −12 eV, or −17 for Zr 4d and Zn 3d. A shell may have gaps between its marks, so its centre is a mean and needn't be a level. Weight in a distant band can pull a mark far out, and the centre too.", "Densities of states are of both spins, and are converged to about 5%, except beside narrow peaks and in dips. Those at the Fermi level are averaged over about 0.1 eV, so beside a steep edge they take in its tail."], "caution": "Some of these results are doubtful; see the notes after them.", "structure": {"cell": {"a": 8.563, "c": 4.86}, "sites": [["Zr", "2a", 0, 0, 0], ["Cu", "8f", 0.25, 0.25, 0.25], ["Zn", "8i", 0.3459, 0, 0], ["Zn", "8j", 0.2853, 0.5, 0]], "relaxed_in": "r²SCAN", "starting_structure": "a calculated one from the Alexandria database"}, "values": {"filled_shells": {"Zr 4d": {"electrons_per_atom": 3.7, "centre_eV": -1.79, "lower_mark_eV": -5.9, "upper_mark_eV": -0.2}, "Cu 3d": {"electrons_per_atom": 9.8, "centre_eV": -3.37, "lower_mark_eV": -4.5, "upper_mark_eV": -2.4}, "Zn 3d": {"electrons_per_atom": 10.0, "centre_eV": -7.52, "lower_mark_eV": -8.1, "upper_mark_eV": -6.9}}, "states_at_the_fermi_level_per_eV_per_atom": 0.32, "mean_states_per_eV_per_atom_in_ranges_from_the_fermi_level": {"−1.5 to 0 eV": 0.42, "−0.3 to 0 eV": 0.43, "0 to 0.3 eV": 0.29, "0 to 1.5 eV": 0.27}, "shares_at_the_fermi_level_percent": {"Zr 4d": 31, "Cu 3d": 9, "Zn 3d": 2, "the rest": 58}, "states_at_the_fermi_level_per_eV_per_atom_of_its_element": {"Zr 4d": 1.28, "Cu 3d": 0.098, "Zn 3d": 0.008}}, "ground_state": {"method": "r²SCAN", "program": "our DFT code", "energy_above_hull_meV_per_atom": 0, "magnetic_order": "none"}, "notes_on_the_results": {"notes": ["Within 1.5 eV of the Fermi level the density of states, per eV and atom and averaged over about 0.1 eV, is highest (0.48) at −0.25 eV. Within 1.5 eV of the Fermi level it is lowest (0.17) at the upper end of that range.", "The rest of the states lies in shells that aren't named, such as most elements' outer s, or in no orbital, as between the atoms. At the Fermi level it is so large that the named shells are a poor description. Most metals' empty p shells aren't projected on, so their neighbours' counts and shares take in part of that weight."]}, "run_times": {"this_property": ["Our DFT code, r²SCAN single point with density of states (13 atoms, 9×9×9 k-mesh, 16×16×16 k-mesh for the density of states): 44 s on 16 vCPUs (AMD EPYC)."]}}